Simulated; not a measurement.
{"formula": "Fe2As", "space_group": "Cm", "property": "sound speeds, the Debye temperature, and rough estimates of the thermal conductivity", "method": {"name": "Christoffel's equation for sound, starting from the crystal as relaxed in PBE+U (U = 3.5 eV on Fe)", "program": "dft", "in_general": "The elastic constants, from strained cells in the ground state's own method, give the speeds and the Debye temperature. Cahill's model gives the conductivity of a glass, and Slack's formula a rough one for the crystal, with no scattering calculated and the anharmonicity guessed from Poisson's ratio. In our test on 51 measured crystals, with r²SCAN's elastic constants, Slack's was typically off by a factor of 2.6, either way. The ground state's own program gives the stresses. Our own scripts fit the elastic constants to them, and apply the published formulas."}, "structure": {"cell": {"a": 5.363, "b": 5.338, "c": 6.511, "beta": 91.04}, "sites": [["Fe", "2a", 0, 0, 0], ["Fe", "2a", 0.4657, 0, 0.3114], ["Fe", "4b", 0.2292, 0.2478, 0.6543], ["As", "2a", 0.4907, 0, 0.9266], ["As", "2a", 0.9662, 0, 0.3824]], "relaxed_in": "PBE+U (U = 3.5 eV on Fe)", "starting_structure": "a measured one from the Crystallography Open Database"}, "values": {"longitudinal_sound_speed_of_a_polycrystal_in_km/s": null, "shear_sound_speed_of_a_polycrystal_in_km/s": null, "Debye_mean_of_the_sound_speeds_in_km/s": null, "highest_sound_speed_in_any_direction_in_km/s": null, "lowest_sound_speed_in_any_direction_in_km/s": null, "acoustic_impedance_of_a_polycrystal_in_MRayl": null, "Debye_temperature_from_the_elastic_constants_in_K": null, "least_lattice_thermal_conductivity_at_300_K_by_Cahill's_model_in_W/(m_K)": null, "lattice_thermal_conductivity_at_300_K_by_Slack's_formula_in_W/(m_K)": null}, "notes_on_the_results": {"notes": ["Sound, from the elastic constants by the DFT code's PBE+U: not settled, since a strained cell's calculation failed."]}, "run_times": {"this_calculation": ["PBE+U relaxation in a fixed cell for the elastic constants, 4 runs (6 atoms, 2,890 k-points, spin-polarised): from 6.5 min (3 steps) to 8.7 min (5 steps) on 16 vCPUs (AMD EPYC), summing to 30 min.", "PBE+U relaxation in a fixed cell for the elastic constants, with its SCF unconverged, 4 runs (6 atoms, 2,890 k-points, spin-polarised): from 16 min to 42 min on 16 vCPUs, summing to 94 min.", "Together these used 33 vCPU-hours."]}}